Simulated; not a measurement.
{"formula": "Ca3Ga2O6", "space_group": "I4/mmm", "property": "spin–orbit splittings at the band edges", "method": {"name": "r²SCAN with spin–orbit coupling", "program": "dft", "known_error": "In our tests on 11 semiconductors with no atom heavier than tellurium, r²SCAN's split-off energies were typically 5% under the measured ones (in Carrier and Wei, arXiv:cond-mat/0403409), while its gaps are usually too narrow, and its spin splittings have had only one test against measurement (Sakano et al., arXiv:1205.3005)."}, "notes": ["The bands, and so the gap, were made self-consistent with spin–orbit coupling, with no atom moved.", "The crystal has an inversion, which with time reversal keeps every level twofold, so no band's spins are split.", "Coordinates of k are in the reciprocal axes of the conventional cell.", "The remaining notes are on the crystal's structure and ground state.", "The gap in r²SCAN is typically 20 to 30% too narrow, by our tests."], "values": {"r²SCAN_gap_without_the_coupling_eV": 2.24, "r²SCAN_gap_with_the_coupling_eV": 2.24, "valence_top_at": "near k = (0.5, 0.5, 0.33)", "conduction_bottom_at": "Γ", "valence_spin_splitting_meV": 0, "valence_spin_splitting_coefficient_α_eV_Å": 0, "conduction_spin_splitting_meV": 0, "conduction_spin_splitting_coefficient_α_eV_Å": 0}, "structure": {"cell": {"a": 3.766, "c": 18.958}, "sites": [["Ca", "2a", 0, 0, 0], ["Ca", "4e", 0, 0, 0.1821], ["Ga", "4e", 0, 0, 0.3977], ["O", "4e", 0, 0, 0.2999], ["O", "8g", 0, 0.5, 0.0818]], "relaxed_in": "r²SCAN", "starting_structure": "a calculated one from the Open Quantum Materials Database"}, "ground_state": {"method": "r²SCAN", "program": "dft", "energy_above_hull_meV_per_atom": 68, "magnetic_order": "none"}, "notes_on_the_results": {"notes": ["Without the coupling, neither edge is a threefold level that lies clear of the other bands, so no split-off energy is given."]}, "run_times": {"this_property": ["r²SCAN+SOC single point with band energies (11 atoms, 72 k-points, with a search for the band edges over many further k-points): 8 s on 16 vCPUs (AMD EPYC)."]}}